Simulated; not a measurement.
{"formula": "AgAsSe2", "space_group": "R-3m", "property": "relaxed structure and ground state", "method": {"name": "rev-vdW-DF2", "program": "VASP 6.6.1", "in_general": "The crystal is relaxed with density functional theory in VASP, a plane-wave PAW code, using rev-vdW-DF2, a nonlocal van der Waals functional, with spin. DFT starts from a learned potential's guess (PET-MAD or PET-OMat) where that lies near the starting structure, and from the starting structure too where the guess goes far. A few collinear magnetic orders are tried wherever a moment survives, and the relaxation keeps the starting symmetry unless such an order lowers it. All this is at 0 K, for perfectly ordered crystals, without zero-point energy, spin–orbit coupling or a Hubbard U. VASP gives the energies, forces and stresses, and our own optimiser moves the atoms and the cell, with the stress corrected for the finite cutoff."}, "structure": {"cell": {"a": 3.909, "c": 19.425}, "sites": [["Ag", "3a", 0, 0, 0], ["As", "3b", 0, 0, 0.5], ["Se", "6c", 0, 0, 0.2469]], "relaxed_in": "rev-vdW-DF2", "starting_structure": "a measured one from the Crystallography Open Database", "before_relaxation": {"space_group": "R-3m", "cell": {"a": 3.915, "c": 20.376}, "sites": [["Ag", "3a", 0, 0, 0], ["As", "3b", 0, 0, 0.5], ["Se", "6c", 0, 0, 0.24]]}}, "values": {"volume_Å3_per_atom": 21.42, "density_g_per_cm3": 6.6, "formation_energy_eV_per_atom": -0.083, "band_gap_eV": 0.0, "magnetic_order": "none"}, "measured": ["Measured at an unlisted temperature: a = 3.915 Å and c = 20.376 Å (Izvestiya Vysshikh Uchebnykh Zavedenii, Khimiya i Khimicheskaya Tekhnologiya 28, 7, 1985; COD 1509200). The relaxed volume is 5.0% smaller. In the measured cell, the relaxed fractional coordinates put every atom within 0.15 Å of its measured place. One Ag atom's 6 nearest Se in the measured crystal lie at a mean of 2.95 Å, and in the relaxed one the same atoms lie at a mean of 2.81 Å. Either the calculation or the measurement may be at fault, since published coordinates are often much less sure than the cell."], "notes_on_the_results": {"notes": ["Relaxed AgAsSe₂: space group R-3m, 4 atoms in the primitive cell, 21.42 Å³ per atom, 6.60 g/cm³", "Neighbours: Ag has 6 Se at 2.81 Å [AgSe₆ octahedron]. As has 6 Se at 2.74 Å [AsSe₆ octahedron]. Se has 3 As at 2.74 Å and 3 Ag at 2.81 Å. The shortest Ag–Ag distance is 3.91 Å.", "Formation energy: −0.083 eV per atom, from fcc Ag (space group Fm-3m), grey As (space group R-3m) and trigonal Se (space group P3_121).", "Magnetism: no moments. No lower state came from starting with parallel spins.", "Band gap (rev-vdW-DF2): none, as the valence and conduction bands overlap, by at least 0.16 eV. The density of states at the Fermi level, averaged over about 0.1 eV, is 0.11 per eV per atom."]}, "run_times": {"this_calculation": ["VASP, rev-vdW-DF2 single point, 3 runs (4 atoms, light settings): from 18 s (64 k-points, spin-polarised) to 40 s (256 k-points, spin-polarised) on 16 vCPUs, summing to 89 s.", "The learned potential PET-OMat, finite-difference Hessian to precondition DFT's relaxation, 3 runs (4 atoms): 11 s each on 4 vCPUs (AMD EPYC), summing to 33 s.", "VASP, rev-vdW-DF2 relaxation, 3 runs (4 atoms): from 72 s (108 k-points, 4 steps) to 2.2 min (1,372 k-points, 3 steps) on 16 vCPUs, summing to 4.8 min.", "VASP, rev-vdW-DF2 single point with band energies (4 atoms, 500 k-points, bands at 730 k-points): 2.1 min on 16 vCPUs (AMD EPYC).", "Together these used 2.3 vCPU-hours."]}}